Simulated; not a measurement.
{"formula": "Rb3NaRu2O8", "space_group": "P-3m1", "property": "magnetic ordering temperature, exchange couplings and magnons", "method": {"name": "r²SCAN fit to collinear orders' energies, with a classical Monte Carlo", "program": "The DFT code and UppASD 6.0.2", "known_error": "On insulators in our tests, it came within a quarter of the measured ordering temperature for 8 of 17, and was mostly too high."}, "notes": ["These values belong to the calculated collinear order, which may well not be the real one, and another order would have others.", "The couplings are from the energies of collinear orders, with the relaxed crystal held. 13 runs were made, in cells of up to 28 atoms. The k-meshes have 18 to 36 points.", "The model leaves out anisotropy, which can hold a collinear order against a small gain.", "The Curie–Weiss temperature is much rougher than an ordering temperature, and can have the wrong sign where couplings compete.", "A coupling's neighbours are the number of such pairs that an atom of its first site has, on average.", "With the same couplings, quantum spins S would have mean-field and Curie–Weiss temperatures (S + 1)/S times as large as these classical ones.", "The remaining notes are on the crystal's structure and ground state.", "r²SCAN can choose the wrong magnetic order, or give one to a crystal that really has none."], "caution": "Some of these results are doubtful; see the notes after them.", "values": {"neel_temperature_K": null, "mean_field_temperature_K": null, "curie_weiss_temperature_K": -30, "model_keeps_the_order": false, "magnon_bandwidth_meV": null, "mean_spins_with_what_they_induce_μB": {"Ru": 2.0}, "chief_couplings": [{"pair": "Ru–Ru", "distance_Å": 4.91, "neighbours": 3, "spins": "67% opposed", "J_meV": -0.23}, {"pair": "Ru–Ru", "distance_Å": 5.67, "neighbours": 3, "spins": "67% opposed", "J_meV": -0.66}, {"pair": "Ru–Ru", "distance_Å": 6.05, "neighbours": 6, "spins": "67% opposed", "J_meV": -0.84}, {"pair": "Ru–Ru", "distance_Å": 7.79, "neighbours": 3, "spins": "parallel", "J_meV": -0.02}, {"pair": "Ru–Ru", "distance_Å": 7.91, "neighbours": 2, "spins": "parallel", "J_meV": -0.05}, {"pair": "Ru–Ru", "distance_Å": 8.29, "neighbours": 3, "spins": "parallel", "J_meV": 0.0}]}, "structure": {"cell": {"a": 6.053, "c": 7.913}, "sites": [["Rb", "1a", 0, 0, 0], ["Rb", "2d", "1/3", "2/3", 0.3469], ["Na", "1b", 0, 0, 0.5], ["Ru", "2d", "1/3", "2/3", 0.7821], ["O", "2d", "1/3", "2/3", 1.0025], ["O", "6i", 0.1771, 0.8229, 0.6935]], "relaxed_in": "r²SCAN", "starting_structure": "a calculated one from the Materials Project"}, "ground_state": {"method": "r²SCAN", "program": "dft", "energy_above_hull_meV_per_atom": 1, "magnetic_order": "antiferromagnetic"}, "notes_on_the_results": {"notes": ["They are fitted to E = −Σ J e·e over pairs of unit vectors, so a positive J favours parallel spins. There are 6 couplings, out to 8.3 Å, which take in those of longer bonds. The fit misses the energies by 0.01 meV per spin, where those energies span 5.1 meV per spin.", "All of one atom's couplings add up to: Ru +2.44 meV. In such a sum each counts as positive where it favours this order. In the model, parallel spins lie 5.1 meV per spin above this order, with the structure held.", "Cooled in UppASD, the model ends in a spiral or canted state, 0.12 meV per spin below this order. That gain is 8.8% of the cooled state's energy. In that state the Ru–Ru pairs at 6.05 Å that are parallel in this order have a mean cosine of −0.14, and the Ru–Ru pairs at 6.05 Å that are opposed in this order have a mean cosine of −0.65.", "In a classical Monte Carlo (UppASD) the cooled state orders at 2.6 K, against 10 K in mean field. Since that state isn't the collinear order that was calculated, neither of its temperatures is given as a value. Many other orders have almost the same energy, and the order in which the simulated sample began may only be frozen in, so the Monte Carlo's figure is an upper bound.", "The remaining notes are on the crystal's structure and ground state.", "Without a U, the gap in r²SCAN of a compound with moments on an open d shell can be several times too narrow.", "The ground state leaves out spin–orbit coupling, which is strong on Ru, and can change or remove the moments, and with them the order and any gap."]}, "run_times": {"this_property": ["r²SCAN single point, 7 runs (28 atoms, spin-polarised): from 9 s (24 k-points) to 13 s (18 k-points) on 16 vCPUs (AMD EPYC), summing to 73 s.", "r²SCAN single point, 6 runs (36 k-points, spin-polarised): from 9 s (14 atoms) to 33 s (28 atoms) on 4 vCPUs (AMD EPYC), summing to 1.9 min.", "UppASD, classical Heisenberg Monte Carlo temperature scan with the model's ground state (4 spins and 40 couplings per cell, supercells of some thousands of spins): 76 s on 16 vCPUs (Intel Xeon).", "Together these used 47 vCPU-minutes."]}}